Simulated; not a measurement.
{"formula": "ScAg3Zn8", "space_group": "P3m1", "property": "Bader charges", "method": {"name": "r²SCAN, with Bader's analysis of the density", "program": "our DFT code", "known_error": "In our tests on over 100 crystals, our DFT code's and VASP's mean charges of an element differed by 0.01 e in the median, and by about 0.3 e at most, in perchlorates, where our DFT code's match a calculation with all the electrons."}, "notes": ["Sites are numbered by element in the order of the structure's list, and are given only where an element's atoms differ by 0.05 e or more.", "A Bader charge is not an oxidation state: in a salt it's usually smaller, and in an alloy it also counts how the atoms share the space.", "Our own script averages the atoms' charges, and gives any maximum of the density on a bond between two like atoms of a non-metal or metalloid to those atoms.", "Electrons between the atoms, as in an electride, count as an atom's unless the density has a maximum there."], "values": {"mean_charges_e": {"Sc": 1.54, "Ag": -0.21, "Zn": -0.11}, "charges_of_unlike_sites_e": {"Ag1": -0.18, "Ag2": -0.12, "Ag3": -0.35, "Zn1": 0.01, "Zn2": -0.37, "Zn3": -0.15, "Zn4": -0.03}, "mean_basin_volumes_Å3": {"Sc": 11.6, "Ag": 19.1, "Zn": 14.5}}, "structure": {"cell": {"a": 5.033, "c": 8.436}, "sites": [["Sc", "1a", 0, 0, 0], ["Ag", "1a", 0, 0, 0.3661], ["Ag", "1b", "1/3", "2/3", 0.4996], ["Ag", "1b", "1/3", "2/3", 0.8793], ["Zn", "1c", "2/3", "1/3", 0.4436], ["Zn", "1c", "2/3", "1/3", 0.9401], ["Zn", "3d", 0.4978, 0.5022, 0.1949], ["Zn", "3d", 0.8367, 0.1633, 0.6886]], "relaxed_in": "r²SCAN", "starting_structure": "a calculated one, made by putting other elements into a structure from the Materials Project or the Crystallography Open Database and relaxing it with the learned potential PET-OMat"}, "ground_state": {"method": "r²SCAN", "program": "our DFT code", "energy_above_hull_meV_per_atom": 32, "magnetic_order": "none"}, "run_times": {"this_property": ["Our DFT code, r²SCAN single point with Bader charges (12 atoms, 576 k-points): 42 s on 4 vCPUs (AMD EPYC)."]}}